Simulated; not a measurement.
{"step": "Ga–H + H in a bond of the channel → bare Ga + H₂, in a cell of charge −1", "site": "a dangling bond on Ga, backed by two As and one O", "place": "0.5 Å into the In₀.₅Ga₀.₅As from interface 2, the lower cation-terminated (001) face of In₀.₅Ga₀.₅As under Al₂O₃", "stack": "Al₂O₃ on cation-terminated In₀.₅Ga₀.₅As(001)", "series": ["H that takes the H off one passivated site (at H122, a dangling bond on Ga, backed by two As and one O) in a stack of Al₂O₃ on cation-terminated In₀.₅Ga₀.₅As(001), by that H", "the step X–H + H in a bond of the channel → bare X + H₂, in a cell of charge −1 (X is the site's own atom), at the dangling bonds in a stack of Al₂O₃ on cation-terminated In₀.₅Ga₀.₅As(001)"], "model": "The clean cell has 262 atoms and is 11.8 × 11.7 Å in the plane. It repeats 19 Å of In₀.₅Ga₀.₅As and 13 Å of amorphous Al₂O₃, with no vacuum. The cell is a periodic stack of 19 Å of In₀.₅Ga₀.₅As(001), at its own r²SCAN lattice in the plane, and 13 Å of amorphous Al₂O₃, of about 3.2 g/cm³. The alloy is ordered, with In and Ga in alternate planes that are normal to the interface. The channel's two faces have 19 In–O, 14 Ga–O and 2 Ga–H bonds. The film has just enough oxygen to close every shell. The learned potentials NEP89 and PET-MAD melted the film and cooled it over about 140 ps, with restraints that kept the faces' chosen bonds, the layers and a small dipole, and kept it from crystallising. It was chosen from several such quenches for a clean gap and a weak field in the channel, in r²SCAN. r²SCAN made and undid 12 defects in it, to let it settle, and relaxed its atoms and its period. A real interface has many local structures, and this is only one model. The disorder of so small a cell leaves a built-in field of about 0.5 V/nm in the film, in HSE06, which shifts its levels with depth.", "method": "Plane-wave PAW DFT in our DFT code, with waves that fade out about a cutoff of 510 eV and end at 561, the one k-point (¼, ¼, ¼) and 0.01 eV of Gaussian smearing. A model of springs sketched routes for this step, with its possible partners and the sides from which they meet. A learned potential followed those, and proposed 3 routes. The meta-GGA r²SCAN took a single point at each one's top, and relaxed the ends of the lowest 2, with all atoms free in a fixed lattice. It ran a climbing-image nudged elastic band of five inner images on 2 of them, and the one with about the lowest top is given, with a preference for the named bonds and for low ends. The screened hybrid HSE06 then relaxed that route's ends and band again. The values in the double range-separated hybrid HISS are single points on HSE06's structures. A charge's periodic images are removed by this study's own solution of Komsa and Pasquarello's model for layered dielectrics. A band edge is the bulk's in the same functional, lined up by the potential in its layer. Every functional's start, top and end were solved with a search for lower electronic states. This is one step at one site of one model, and another mechanism can be lower. The energies have no vibrations, tunnelling or temperature.", "known_errors": "Against 10 measured activation energies of H₂'s reaction with dangling bonds and of the H's loss, with zero-point terms, HSE06 was 0.35 eV off on average (16% of their size). That missed our marks, but beat predicting no change between like cases. The others' mean misses were: HISS 0.36 eV (17%), r²SCAN 0.39 eV (18%). At the Si and Ge of a channel, its barriers counted from H₂ in the gas were on average 0.33 eV too low (21%), and its energies to free an H atom 0.48 eV too high (18%). Some of the measured barriers count from H₂ dissolved in the oxide, which could move that first error by 0.1 eV (6%) either way. Those are all in Si, SiGe, SiC or SiO₂, and no other material's, passivant's or step's energy was checked. This stack's HSE06 barrier for holes from In₀.₅Ga₀.₅As into amorphous Al₂O₃, as a mean over its interfaces, is 0.50 eV (19%) under one laboratory's measurement. This stack's HSE06 barrier for electrons from the valence edge of In₀.₅Ga₀.₅As into amorphous Al₂O₃, as a mean over its interfaces, is 0.08 eV (2%) under the median of 2 laboratories' measurements. In 162 cases drawn at random, a wider search from another seed found a top over 0.1 eV lower in r²SCAN for 11, by up to 1.05 eV (65% of its barrier). In 124 cases, VASP's r²SCAN barrier on the same structures differed by 0.01 eV on average (0.9%). A site alone was relaxed once from the clean stack's structure, with no search for lower forms. ", "notes": ["In HSE06 and r²SCAN H264 starts on In7 alone, and not midway in a bond.", "The two paths differ in whether In7–O117 changes, so some of the functionals' spread may come from that."], "conventions": "The reaction energy is the end's less the start's. Each is this route's own local minimum, with the reactants or the products side by side, and their lowest form can lie well under it. Atoms keep their numbers in the clean stack, but for added ones and the site's own H, which follow those, and z runs across the layers. Each near atom is given in one periodic image, so a bond may cross the cell's edge. An IAO charge is an atom's charge in our DFT code's intrinsic atomic orbitals. This thin cell's gap is wider than the bulk's, so it can hold a carrier on atoms that it would leave in a thick layer.", "bonds_in_HSE06": {"broken": ["Ga2–H263", "In7–H264"], "formed": ["In7–O117", "H263–H264"]}, "barrier_eV": {"HSE06": 0.83, "HISS": 1.12, "r²SCAN": 0.7}, "reverse_barrier_eV": {"HSE06": 0.69, "HISS": 0.73, "r²SCAN": 0.59}, "reaction_energy_eV": {"HSE06": 0.14, "HISS": 0.39, "r²SCAN": 0.1}, "eV over the neutral dangling bond alone, H₂ in the gas and an electron at the conduction edge of In₀.₅Ga₀.₅As": {"start": {"HSE06": 0.28, "HISS": -0.09, "r²SCAN": 0.4}, "top": {"HSE06": 1.11, "HISS": 1.03, "r²SCAN": 1.09}, "end": {"HSE06": 0.42, "HISS": 0.29, "r²SCAN": 0.5}}, "agreement_of_the_functionals": {"spread_of_the_barrier": "0.42 eV, or 51% of HSE06's barrier", "all_give_the_reaction_energy_one_sign": true}, "paths": {"HSE06": {"distance_along_it_angstrom": [0.0, 1.02, 2.09, 3.16, 4.26, 5.25, 6.24], "uncorrected_energy_eV": [0.0, 0.06, 0.21, 0.85, 0.28, 0.19, 0.17], "lengths_angstrom": {"Ga2–H263": [1.57, 1.57, 1.57, 1.79, 2.7, 3.03, 2.87], "In7–As10": [2.7, 2.74, 2.91, 2.92, 3.01, 3.0, 2.99], "In7–O117": [3.11, 2.98, 2.43, 2.34, 2.4, 2.4, 2.39], "In7–H264": [1.73, 1.73, 1.74, 1.97, 2.75, 3.25, 3.79], "As10–H264": [3.15, 2.97, 2.8, 2.78, 2.94, 3.01, 3.71], "H263–H264": [4.09, 3.27, 2.39, 1.07, 0.75, 0.75, 0.75]}}, "r²SCAN": {"distance_along_it_angstrom": [0.0, 0.38, 2.03, 3.34, 4.56, 5.54, 6.55], "uncorrected_energy_eV": [0.0, 0.02, 0.1, 0.71, 0.21, 0.14, 0.13], "lengths_angstrom": {"Ga2–H263": [1.57, 1.57, 1.57, 1.77, 2.76, 3.12, 2.84], "In7–As10": [2.85, 2.9, 2.94, 2.92, 3.01, 3.0, 2.99], "In7–H264": [1.75, 1.74, 1.74, 1.97, 2.82, 3.36, 3.86], "As10–H264": [3.07, 2.99, 2.81, 2.81, 2.97, 3.02, 3.74], "H263–H264": [4.36, 4.1, 2.64, 1.08, 0.75, 0.75, 0.75]}}}, "hydrogen's_vibrations_in_r²SCAN": {"moving_atoms_with_all_others_held": ["H263", "H264"], "harmonic_modes_per_cm": {"start": [478, 538, 698, 756, 1594, 1834], "top": ["855i", 466, 794, 882, 978, 1249], "end": [124, 284, 347, 373, 536, 4230]}, "zero_point_energy_to_add_eV": {"barrier": {"H": -0.095, "D": -0.067}, "reverse_barrier": {"H": -0.095, "D": -0.067}, "reaction_energy": {"H": 0.0, "D": 0.0}}}, "rates": {"about": "Estimates as (kT/h) exp(−barrier/kT), with any zero-point term above, and with no entropy or tunnelling. They are for atoms that already lie as at that end, so the supply of a reactant isn't in them. A barrier under 0.15 eV has none, nor has a path with no top between its ends, or an end that is held or that lies over a dip. The isotope ratio is from the harmonic partition functions of the modes above. An error of 0.1 eV is a factor of 18 at 125 °C, and of 6 at 400 °C.", "forward at 125 °C": {"log10_per_second": {"HSE06": 3.6, "HISS": -0.1, "r²SCAN": 5.3}, "spread_in_decades": 5.4, "rate_over_that_with_D_for_every_moving_H": 2.5}, "forward at 400 °C": {"log10_per_second": {"HSE06": 7.6, "HISS": 5.5, "r²SCAN": 8.6}, "spread_in_decades": 3.1, "rate_over_that_with_D_for_every_moving_H": 1.8}, "reverse at 125 °C": {"log10_per_second": {"HSE06": 5.4, "HISS": 4.9, "r²SCAN": 6.7}, "spread_in_decades": 1.8, "rate_over_that_with_D_for_every_moving_H": 4.2}, "reverse at 400 °C": {"log10_per_second": {"HSE06": 8.7, "HISS": 8.4, "r²SCAN": 9.4}, "spread_in_decades": 1.0, "rate_over_that_with_D_for_every_moving_H": 2.8}}, "electrons_in_HSE06": {"gap of In₀.₅Ga₀.₅As, eV": 0.52, "start": {"iao_charges": {"H263": -0.15, "H264": -0.16, "Ga2": 0.46, "In7": 0.63, "As10": -0.23}, "localised orbitals over the valence edge of In₀.₅Ga₀.₅As": [{"eV": -0.54, "spin": "both", "filling": 1.0, "largest_shares": {"As9": 0.09, "H264": 0.08, "As16": 0.07, "As10": 0.07}}]}, "top": {"iao_charges": {"H263": -0.08, "H264": -0.03, "Ga2": 0.42, "In7": 0.6, "As10": -0.25}, "localised orbitals over the valence edge of In₀.₅Ga₀.₅As": [{"eV": 0.33, "spin": "both", "filling": 1.0, "largest_shares": {"As10": 0.23, "H264": 0.12, "H263": 0.12, "In7": 0.11}}]}, "end": {"iao_charges": {"H263": -0.01, "H264": 0.04, "Ga2": 0.54, "In7": 0.44, "As10": -0.2}, "localised orbitals over the valence edge of In₀.₅Ga₀.₅As": [{"eV": 0.81, "spin": "both", "filling": 1.0, "largest_shares": {"In7": 0.29, "As15": 0.11, "O117": 0.07, "As10": 0.07}}]}}, "ends_in_HSE06": {"start": [{"atom": "H263", "bonds_angstrom": {"Ga2": 1.571}}, {"atom": "H264", "bonds_angstrom": {"In7": 1.733}}, {"atom": "Ga2", "bonds_angstrom": {"H263": 1.571, "O118": 1.86, "As9": 2.489, "As10": 2.536}, "bond_angles_degrees": [96.9, 97.4, 108.8, 112.6, 120.2, 121.2]}, {"atom": "In7", "bonds_angstrom": {"H264": 1.733, "O127": 2.076, "As15": 2.659, "As10": 2.703}, "bond_angles_degrees": [87.5, 98.8, 106.6, 110.9, 115.4, 132.7]}, {"atom": "As10", "bonds_angstrom": {"Ga20": 2.413, "Ga2": 2.536, "In21": 2.653, "In7": 2.703}, "bond_angles_degrees": [86.4, 106.8, 108.2, 111.5, 114.5, 124.8]}], "end": [{"atom": "H263", "bonds_angstrom": {"H264": 0.752}}, {"atom": "H264", "bonds_angstrom": {"H263": 0.752}}, {"atom": "Ga2", "bonds_angstrom": {"O118": 1.812, "As9": 2.419, "As10": 2.428}, "bond_angles_degrees": [104.9, 125.3, 129.1]}, {"atom": "In7", "bonds_angstrom": {"O127": 2.195, "O117": 2.394, "As15": 2.959, "As10": 2.994}, "bond_angles_degrees": [87.2, 96.7, 99.1, 99.4, 124.0, 141.4]}, {"atom": "As10", "bonds_angstrom": {"Ga2": 2.428, "Ga20": 2.453, "In21": 2.677, "In7": 2.994}, "bond_angles_degrees": [77.7, 91.5, 103.9, 108.9, 124.7, 141.8]}]}, "near_atoms_in_HSE06_angstrom": {"start": {"H264": [2.02, 0.77, 1.23], "H263": [-1.42, -0.87, -0.26], "In7": [1.16, 2.17, 0.68], "Ga2": [-2.52, -0.26, 0.69], "As10": [-0.99, 1.24, 2.04], "O153": [0.84, 0.3, -2.6], "O117": [3.21, 0.42, -0.88], "O127": [0.61, 2.83, -1.21], "O262": [-0.59, -2.19, -2.59], "Al142": [-0.62, -0.61, -3.31], "In21": [0.72, -0.3, 3.37], "Al206": [0.13, 2.03, -2.85], "As13": [2.49, -1.8, 2.02], "O249": [-2.38, -0.47, -2.84], "In5": [1.04, -3.59, 0.81], "Al258": [-2.43, -2.31, -2.31], "O118": [-4.12, 0.4, 0.01], "Ga6": [4.02, -0.51, 0.41], "O125": [1.0, -3.98, -1.24], "O121": [-3.77, -2.13, -1.14], "As9": [-3.52, -1.96, 2.21], "Al187": [-0.34, 4.29, -1.6], "Al190": [-0.1, -3.91, -2.71], "As15": [2.32, 3.99, 2.24], "O236": [-1.8, -4.12, -1.94], "Al197": [-4.89, -0.76, -1.04], "Ga20": [-2.21, 2.5, 3.69], "As14": [5.08, 1.06, 2.08], "Ga24": [3.68, 2.48, 3.61], "In17": [-5.12, -0.4, 3.53]}, "top, those over 0.1 Å from the start": {"H264": [0.0, 0.0, 0.0], "H263": [-0.98, -0.43, -0.02], "In7": [1.23, 1.52, 0.22], "Ga2": [-2.46, -0.05, 0.9], "As10": [-0.92, 1.45, 2.19], "O117": [3.06, 0.44, -0.77], "O127": [0.69, 2.82, -1.35], "Al206": [0.16, 2.07, -2.95], "O118": [-4.05, 0.46, 0.05], "As15": [2.24, 3.69, 2.05], "Al197": [-4.82, -0.71, -0.99], "Ga20": [-2.33, 2.45, 3.81]}, "end, those over 0.1 Å from the start": {"H264": [-0.41, -1.48, -0.38], "H263": [-0.45, -1.21, 0.32], "In7": [1.56, 1.67, 0.35], "Ga2": [-2.88, 0.04, 1.22], "As10": [-0.97, 1.36, 1.92], "O127": [0.69, 2.81, -1.31], "In21": [0.74, -0.2, 3.27], "O118": [-4.19, 0.45, 0.05], "As9": [-3.61, -2.02, 2.28], "As15": [2.24, 3.92, 2.15], "In17": [-5.22, -0.39, 3.62]}}, "other_routes_in_r²SCAN": ["Its top lies 0.19 eV over the given one's."], "run_times": ["r²SCAN relaxation in our DFT code (262 atoms): 176 s on 16 vCPUs (AMD EPYC).", "r²SCAN single point with a search for lower states in our DFT code, 5 runs (261 to 263 atoms): 114 to 294 s each on 32 vCPUs (AMD EPYC, Intel Xeon).", "sketches of the reaction's routes from a model of springs: 5 s on 2 vCPUs (AMD EPYC).", "searches for saddles and their ends with a learned potential, and not DFT (263 atoms): 27 s on one shared H100.", "r²SCAN single point in our DFT code, 3 runs (263 atoms): 85 to 189 s each on 16 vCPUs (AMD EPYC 9755, Intel Xeon).", "r²SCAN relaxation of a reaction's end in our DFT code, 5 runs (261 to 263 atoms): 155 to 440 s each on 16 vCPUs (AMD EPYC, Intel Xeon).", "r²SCAN elastic band in our DFT code, 2 runs (263 atoms): 1,305 to 1,857 s each on 32 vCPUs (AMD EPYC, Intel Xeon).", "HSE06 relaxation in our DFT code (262 atoms): 330 s on 32 vCPUs (AMD EPYC).", "HSE06 single point with a search for lower states in our DFT code, 2 runs (261 to 262 atoms): 55 to 70 s each on one H200.", "HSE06 relaxation of a reaction's end in our DFT code, 2 runs (263 atoms): 395 to 464 s each on 32 vCPUs (AMD EPYC).", "HSE06 elastic band in our DFT code (263 atoms): 157 s on one H100.", "HSE06 single point with a search for lower states in our DFT code, 3 runs (263 atoms): 56 to 61 s each on one H100.", "HSE06 relaxation of a reaction's end in our DFT code (261 atoms): 33 s on one H200.", "HISS single point with a search for lower states in our DFT code, 4 runs (262 to 263 atoms): 71 to 74 s each on one H100.", "HISS single point with a search for lower states in our DFT code (261 atoms): 80 s on one H200.", "r²SCAN displacements of hydrogen in our DFT code, 3 runs (263 atoms): 491 to 982 s each on 16 vCPUs (AMD EPYC, Intel Xeon)."]}